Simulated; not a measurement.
{"material": "amorphous SiO₂/largely crystalline HfO₂ with an oxide layer of 75% B and 25% Tm", "family": "dipole layers between amorphous silica and largely crystalline hafnia", "design": {"dopant": "Tm", "codopant": "B", "share": 75}, "added_cations_1e14_per_cm2": {"B": 5.44, "Tm": 1.81}, "method": "Learned potentials made this structure. NEP89 quenched the two films, and PET-MAD relaxed them, and then, with every mass set to 25 u, melted the middle of the stack at 5000 K, held it at 3200 K for 4.5 ps, cooled it to 1400 K in 9 ps and then to 100 K, and relaxed it. r²SCAN in our DFT code at 500 eV (PAW, Γ point, dipole correction) then relaxed it for up to 12 steps, towards 0.12 eV/Å. Atoms tagged 0 stayed where the potentials put them, and those tagged 2 moved as one body. The undoped stacks' and crystalline oxides' values were calculated beforehand in our DFT code, with the same PAW files. A threshold shift is the vacuum step of a blank, which is the same stack with a layer of HfO₂, less this stack's. The learned potential is poor for open 4f shells, so it melted Lu in place of Tm, and only the DFT relaxation tells the two apart. There Tm is trivalent, with its 4f electrons held in the core, so their levels are left out of the gap.", "check_against_measurements": "This method missed its check: for six elements, differences between mean shifts were 0.32 V off, where 0.25 was allowed and predicting no change gives 0.44. That supports a large change's direction, and not its size. The other quantities are unchecked. No measured shift was compared for B. No measured shift was compared for Tm.", "limits": "There is no silicon channel, gate metal or fixed charge, and the layer was put at the interface by hand. The potentials have no explicit long-range electrostatics. PET-MAD's energies favour large dipoles more than r²SCAN's do, so it probably exaggerates differences between layers. The slab's free faces can set its gap. The melt's height is fixed by an assumed volume for each oxide, which the added thickness mostly repeats.", "note": "This is one small glass. Its step scatters from glass to glass by 0.6 to 1.2 V, depending on the layer, so only the mean of many is a prediction. A state's shares are as our DFT code divides it among the atoms, and another division would give other shares.", "caution": "Some of these results are doubtful; see the notes after them.", "zero_of_the_shifts": "The blank only adds HfO₂ to HfO₂, which should shift nothing, yet its vacuum step lies 0.26 ± 0.05 V from that of the stack with no layer, for an unknown cause. So the zero of these shifts is unsure by about that much, and those from the blank were mostly more negative than the measured ones. This layer's mean shift is negative from the blank and positive from the stack with no layer, so the calculation doesn't show which way it moves a threshold.", "threshold_shift_of_all_cells_V": {"mean": -0.228, "standard_error": 0.086, "cells": 127, "mean_from_the_stack_with_no_layer": 0.036}, "r2SCAN": {"vacuum_step_hafnia_less_silica_eV": -1.816, "slab_gap_eV": 3.764, "highest_filled_state_shares": {"Si": 0.01, "O": 0.95, "Hf": 0.01, "B": 0.02, "Tm": 0.01}, "lowest_empty_state_shares": {"Si": 0.0, "O": 0.4, "Hf": 0.6, "B": 0.0, "Tm": 0.0}, "threshold_shift_V": -0.206, "largest_force_left_eV_per_angstrom": 0.107, "dopants": {"B": {"effective_coordination_number": 2.6, "oxygen_bond_angstrom": 1.332, "share_of_its_oxygens_on_Si": 0.27, "share_of_its_oxygens_on_Hf": 0.47}, "Tm": {"effective_coordination_number": 5.7, "oxygen_bond_angstrom": 2.204, "share_of_its_oxygens_on_Si": 0.25, "share_of_its_oxygens_on_Hf": 0.5}}, "Si_O_Si_bridges": 44, "oxygens_on_one_Si": 8, "O_O_bonds": 0}, "structure_from_the_learned_potentials": {"cell_angstrom": [10.5, 10.5, 29.0], "elements": "Si O Si O Si O Si Si O O O Si O Si O O O Si O O O O Si O Si O O O O Si O O O O O O Si Si Si Si Si O O O O O Si O O O O O O O O O Si O O O Si Si O O O Si O Si O O Si Si O O Hf Hf O O Hf O Hf O O O O Hf Hf O Hf O Hf O O Hf O O O O O Hf O Hf O O O O Hf O O O O Hf O O Hf O O Hf Hf O O Hf O Hf Hf O Hf O O O Hf O O O Hf O O O O O O Hf Hf O B O O O O O O B O O B B O Tm B O O Tm O B", "tags": "01010000111111011111110110011001001011101000011110000010000101001101001012122112212112211222111221112121111122121111221112221212122122122212122211111111111111111111", "positions_angstrom": [[3.743, 9.258, 7.374], [5.164, 3.108, 11.269], [0.996, 9.025, 6.533], [3.693, 1.184, 10.634], [5.669, 6.847, 7.54], [3.729, 0.395, 7.588], [1.188, 6.043, 6.213], [9.689, 3.949, 5.982], [10.158, 9.343, 12.074], [2.599, 7.148, 13.936], [9.437, 4.451, 12.436], [8.706, 1.514, 9.411], [0.797, 7.766, 10.342], [1.578, 4.17, 11.02], [6.398, 7.084, 8.965], [8.586, 5.791, 14.643], [5.889, 1.008, 12.942], [9.652, 5.672, 13.47], [0.41, 4.736, 10.033], [8.78, 0.418, 10.574], [5.264, 3.33, 13.914], [1.011, 2.859, 11.744], [3.985, 4.706, 6.335], [9.807, 1.293, 12.852], [0.828, 1.823, 12.95], [5.349, 4.508, 5.409], [6.988, 3.467, 7.242], [8.739, 3.0, 10.14], [1.944, 0.686, 12.607], [10.188, 5.199, 8.648], [9.614, 4.097, 7.609], [1.648, 10.251, 10.164], [8.946, 6.193, 8.932], [3.477, 3.138, 6.573], [2.029, 5.166, 12.222], [4.702, 2.614, 8.655], [5.872, 2.616, 12.642], [9.966, 7.932, 11.293], [4.092, 2.664, 10.158], [4.295, 1.884, 7.27], [8.27, 3.956, 11.394], [2.595, 9.152, 6.225], [4.532, 5.652, 7.585], [8.241, 4.316, 5.276], [0.747, 9.041, 8.143], [2.858, 3.724, 10.134], [2.239, 5.638, 13.767], [8.442, 7.845, 10.67], [9.996, 6.91, 12.522], [8.18, 1.117, 6.238], [0.695, 7.567, 5.866], [9.844, 1.242, 8.248], [0.072, 10.287, 6.044], [0.232, 5.026, 5.396], [4.338, 1.564, 15.764], [2.716, 5.594, 5.81], [6.854, 4.629, 6.091], [5.634, 1.477, 6.458], [7.288, 1.22, 8.649], [7.4, 3.057, 12.393], [9.772, 1.103, 6.596], [9.1, 0.068, 12.108], [5.046, 8.304, 7.038], [3.22, 8.6, 8.767], [7.487, 5.298, 10.824], [7.712, 6.614, 9.856], [6.85, 6.189, 6.601], [1.679, 8.83, 9.415], [0.929, 5.877, 7.824], [10.278, 2.436, 5.798], [2.755, 0.071, 11.302], [7.044, 1.832, 7.153], [9.142, 1.517, 16.346], [3.019, 3.102, 21.711], [5.179, 8.358, 18.364], [1.77, 6.594, 23.297], [5.873, 4.848, 23.721], [9.699, 3.124, 18.343], [2.807, 10.343, 19.594], [0.624, 4.844, 23.724], [1.771, 3.096, 23.297], [4.271, 1.374, 20.021], [8.268, 3.095, 21.711], [3.874, 8.362, 20.056], [1.843, 4.544, 19.263], [9.682, 8.344, 22.193], [7.02, 3.096, 23.298], [3.864, 6.934, 17.931], [3.252, 3.138, 19.498], [0.626, 8.344, 23.718], [4.433, 8.348, 22.193], [5.548, 10.098, 21.908], [4.194, 4.875, 20.12], [4.564, 3.822, 15.666], [9.471, 1.185, 20.069], [0.626, 1.346, 23.72], [8.267, 6.599, 21.711], [7.052, 1.364, 19.226], [1.041, 6.9, 18.961], [7.397, 6.367, 16.197], [3.067, 4.85, 23.669], [7.798, 6.536, 19.574], [0.296, 6.592, 21.908], [7.083, 8.178, 15.524], [1.187, 9.725, 18.553], [9.316, 8.267, 19.926], [8.073, 10.059, 19.618], [6.594, 10.453, 14.939], [0.298, 3.096, 21.907], [3.017, 10.095, 21.71], [6.562, 6.902, 17.971], [9.683, 4.844, 22.194], [1.323, 1.671, 16.715], [7.032, 4.657, 19.428], [0.075, 1.157, 18.119], [0.691, 5.15, 16.616], [8.318, 1.35, 23.669], [1.769, 10.094, 23.294], [10.404, 8.25, 18.017], [9.227, 9.971, 17.961], [1.09, 10.48, 15.061], [9.683, 1.347, 22.193], [5.875, 1.346, 23.723], [7.019, 6.597, 23.296], [8.139, 3.078, 19.653], [3.068, 8.346, 23.668], [2.943, 6.413, 19.542], [3.067, 1.348, 23.662], [4.057, 10.1, 18.092], [8.314, 4.847, 23.666], [4.433, 4.848, 22.194], [9.411, 4.986, 20.138], [8.318, 8.347, 23.669], [8.267, 10.098, 21.712], [0.096, 4.969, 18.477], [5.547, 3.097, 21.909], [3.018, 6.597, 21.711], [5.876, 8.349, 23.72], [3.921, 9.737, 14.918], [0.294, 10.095, 21.907], [9.024, 6.43, 17.867], [4.435, 1.346, 22.192], [7.021, 10.097, 23.298], [5.546, 6.598, 21.906], [7.997, 2.01, 16.399], [1.768, 1.623, 19.351], [6.37, 9.759, 17.166], [1.098, 2.316, 14.453], [6.693, 8.548, 19.796], [0.322, 7.469, 16.105], [4.215, 3.17, 17.738], [6.763, 0.174, 13.592], [5.872, 5.239, 15.885], [3.032, 4.667, 14.772], [4.151, 0.409, 15.282], [0.524, 6.174, 15.796], [3.313, 9.249, 11.95], [5.387, 1.301, 17.853], [1.15, 1.274, 15.414], [6.844, 2.509, 16.588], [7.81, 10.101, 12.945], [2.209, 9.153, 13.797], [0.592, 5.64, 14.372], [6.724, 9.436, 15.869]]}, "structure_after_r2SCAN": {"cell_angstrom": [10.5, 10.5, 29.0], "elements": "Si O Si O Si O Si Si O O O Si O Si O O O Si O O O O Si O Si O O O O Si O O O O O O Si Si Si Si Si O O O O O Si O O O O O O O O O Si O O O Si Si O O O Si O Si O O Si Si O O Hf Hf O O Hf O Hf O O O O Hf Hf O Hf O Hf O O Hf O O O O O Hf O Hf O O O O Hf O O O O Hf O O Hf O O Hf Hf O O Hf O Hf Hf O Hf O O O Hf O O O Hf O O O O O O Hf Hf O B O O O O O O B O O B B O Tm B O O Tm O B", "tags": "01010000111111011111110110011001001011101000011110000010000101001101001012122112212112211222111221112121111122121111221112221212122122122212122211111111111111111111", "positions_angstrom": [[3.743, 9.258, 7.374], [5.148, 3.197, 11.21], [0.996, 9.025, 6.533], [3.691, 1.227, 10.659], [5.669, 6.847, 7.54], [3.729, 0.395, 7.588], [1.188, 6.043, 6.213], [9.689, 3.949, 5.982], [10.15, 9.351, 12.098], [2.532, 7.149, 13.928], [9.417, 4.438, 12.406], [8.702, 1.514, 9.408], [0.808, 7.82, 10.35], [1.56, 4.184, 10.999], [6.398, 7.084, 8.965], [8.47, 5.861, 14.531], [5.872, 1.008, 12.732], [9.573, 5.688, 13.401], [0.385, 4.752, 10.036], [8.789, 0.406, 10.562], [5.128, 3.24, 13.854], [0.987, 2.872, 11.709], [3.985, 4.706, 6.335], [9.773, 1.316, 12.827], [0.792, 1.85, 12.916], [5.349, 4.508, 5.409], [6.988, 3.467, 7.242], [8.708, 2.997, 10.139], [1.904, 0.71, 12.572], [10.188, 5.199, 8.648], [9.614, 4.097, 7.609], [1.632, 10.335, 10.086], [8.946, 6.193, 8.932], [3.477, 3.138, 6.573], [2.006, 5.18, 12.197], [4.702, 2.614, 8.655], [5.819, 2.633, 12.57], [9.952, 7.965, 11.256], [4.069, 2.699, 10.137], [4.295, 1.884, 7.27], [8.232, 3.966, 11.378], [2.595, 9.152, 6.225], [4.532, 5.652, 7.585], [8.241, 4.316, 5.276], [0.747, 9.041, 8.143], [2.824, 3.738, 10.093], [2.163, 5.646, 13.747], [8.437, 7.894, 10.626], [9.966, 6.905, 12.447], [8.18, 1.117, 6.238], [0.695, 7.567, 5.866], [9.844, 1.242, 8.248], [0.072, 10.287, 6.044], [0.232, 5.026, 5.396], [4.055, 1.515, 15.646], [2.716, 5.594, 5.81], [6.854, 4.629, 6.091], [5.634, 1.477, 6.458], [7.288, 1.22, 8.649], [7.347, 3.11, 12.403], [9.772, 1.103, 6.596], [9.075, 0.077, 12.105], [5.046, 8.304, 7.038], [3.22, 8.6, 8.767], [7.483, 5.329, 10.825], [7.713, 6.633, 9.847], [6.85, 6.189, 6.601], [1.691, 8.87, 9.414], [0.929, 5.877, 7.824], [10.278, 2.436, 5.798], [2.715, 0.115, 11.26], [7.044, 1.832, 7.153], [8.755, 1.486, 16.21], [2.56, 3.079, 21.569], [4.781, 8.327, 18.195], [1.311, 6.571, 23.156], [5.414, 4.826, 23.579], [9.275, 3.104, 18.211], [2.399, 10.312, 19.458], [0.165, 4.822, 23.582], [1.312, 3.073, 23.156], [3.855, 1.342, 19.869], [7.81, 3.073, 21.57], [3.463, 8.327, 19.909], [1.434, 4.515, 19.134], [9.223, 8.321, 22.051], [6.562, 3.074, 23.156], [3.495, 6.876, 17.796], [2.838, 3.113, 19.352], [0.167, 8.322, 23.576], [3.974, 8.325, 22.051], [5.089, 10.075, 21.766], [3.771, 4.844, 19.986], [4.441, 3.769, 15.602], [9.054, 1.16, 19.935], [0.167, 1.324, 23.578], [7.808, 6.576, 21.569], [6.643, 1.336, 19.118], [0.636, 6.874, 18.862], [7.195, 6.423, 16.035], [2.608, 4.827, 23.528], [7.394, 6.529, 19.415], [-0.163, 6.57, 21.766], [6.872, 8.235, 15.372], [0.784, 9.706, 18.434], [8.89, 8.236, 19.786], [7.661, 10.036, 19.475], [6.396, 10.512, 14.812], [-0.161, 3.074, 21.765], [2.558, 10.073, 21.568], [6.245, 6.952, 17.774], [9.224, 4.822, 22.052], [0.97, 1.684, 16.675], [6.61, 4.654, 19.258], [-0.328, 1.137, 18.012], [0.385, 5.12, 16.533], [7.859, 1.327, 23.527], [1.31, 10.072, 23.153], [10.035, 8.228, 17.895], [8.829, 9.941, 17.826], [0.979, 10.501, 14.994], [9.224, 1.324, 22.052], [5.416, 1.324, 23.581], [6.56, 6.574, 23.154], [7.707, 3.074, 19.505], [2.609, 8.324, 23.526], [2.539, 6.388, 19.404], [2.608, 1.325, 23.521], [3.635, 10.052, 17.946], [7.856, 4.825, 23.524], [3.974, 4.825, 22.052], [8.971, 4.968, 19.994], [7.859, 8.324, 23.528], [7.808, 10.075, 21.57], [-0.302, 4.933, 18.352], [5.088, 3.074, 21.767], [2.559, 6.574, 21.569], [5.417, 8.326, 23.578], [3.779, 9.703, 14.713], [-0.165, 10.073, 21.766], [8.673, 6.405, 17.708], [3.976, 1.324, 22.05], [6.562, 10.074, 23.157], [5.088, 6.576, 21.764], [7.619, 1.996, 16.274], [1.349, 1.59, 19.26], [5.968, 9.754, 16.993], [1.05, 2.343, 14.419], [6.258, 8.543, 19.655], [0.086, 7.451, 16.019], [3.88, 3.133, 17.634], [6.68, 0.191, 13.474], [5.752, 5.193, 15.758], [2.922, 4.654, 14.748], [3.937, 0.375, 15.109], [0.311, 6.157, 15.717], [3.184, 9.232, 11.855], [4.971, 1.242, 17.757], [0.99, 1.292, 15.367], [6.473, 2.503, 16.508], [7.781, 10.107, 12.931], [1.987, 9.128, 13.667], [0.5, 5.652, 14.311], [6.45, 9.468, 15.725]]}, "notes_on_the_results": {"known_limit": "Where our DFT code holds a lanthanide's 4f shell in the core, it uses pslibrary's PAW files with an added f projector. That projector was set by agreement with VASP, so a repeat in VASP isn't wholly independent. "}, "run_times": ["melt and quench of 2 cells with the learned potential PET-MAD, 64 runs (164 atoms): 2,099 to 4,952 s each on 4 vCPUs (AMD EPYC, Intel Xeon).", "r²SCAN relaxation in our DFT code, 128 runs (164 atoms): 104 to 811 s each on 16 vCPUs (AMD EPYC, Intel Xeon).", "HSE06 single point in our DFT code, 4 runs (164 atoms): 453 to 1,046 s each on 16 vCPUs (AMD EPYC, Intel Xeon)."]}